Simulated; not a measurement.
{"formula": "MgPtAsO6", "space_group": "P-31c", "property": "magnetic moments under pressure", "method": {"name": "r²SCAN, from cells of slightly less and more volume with the shape and atoms relaxed, at 0 K", "program": "dft", "known_error": "In our tests of r²SCAN on three strongly magnetic metals, the net moment's fall with pressure was within 12% of the measured one in two of them, but three times too small in YFe₂, and in 29 crystals whose d ln m/d ln V was 1 or more, another meta-GGA found no magnetic order in half, and typically differed by a factor of two in the rest."}, "notes": ["The values leave out spin–orbit coupling.", "The remaining notes are on the crystal's structure and ground state.", "Without a U, r²SCAN can turn an insulating oxide or halide with moments into a metal.", "r²SCAN can give a metal moments that are too large, or that the real one lacks, and can choose the wrong order."], "caution": "The crystal's structure or ground state is in some doubt; see the notes after the results.", "values": {"log_moment_slope_with_log_volume": 0.05, "hydrostatic_bulk_modulus_GPa": 133}, "structure": {"cell": {"a": 4.978, "c": 8.8}, "sites": [["Mg", "2b", 0, 0, 0], ["Pt", "2c", "1/3", "2/3", 0.25], ["As", "2d", "2/3", "1/3", 0.25], ["O", "12i", 0.0207, 0.3625, 0.635]], "relaxed_in": "r²SCAN", "starting_structure": "a calculated one from the Alexandria database"}, "ground_state": {"method": "r²SCAN", "program": "dft", "energy_above_hull_meV_per_atom": 63, "magnetic_order": "ferromagnetic"}, "notes_on_the_results": {"notes": ["With 2% less and more volume (steps of 0.02 in ln V), and the shape and atoms relaxed, in the same magnetic order, the pressure changes by +2.81 and −2.52 GPa, which is a bulk modulus of 133 GPa. Each 1% of volume changes a by 0.17% and c by 0.67%.", "The integral of the spin density's size, which is 0.12 μB per atom, changes by −0.09% when squeezed and by +0.09% when stretched, so d ln m/d ln V is 0.05. The net moment doesn't change.", "The remaining notes are on the crystal's structure and ground state.", "The Pt ions lie on a symmetry axis and, by a rough count from the net moment, may have their d level partly filled. Uniform strains that split it led to no clearly lower state, but no run started from a Jahn–Teller distortion that alternates from ion to ion. So r²SCAN could have missed a gap that needs such a distortion, or an order of the orbitals or charges.", "Spin–orbit coupling takes the ground state's density of states at the Fermi level from 0.36 to 0.48 per eV per atom."]}, "run_times": {"this_property": ["r²SCAN relaxation in a fixed cell, 5 runs (18 atoms, 600 k-points, spin-polarised): from 19 s (1 step) to 28 s (4 steps) on 16 vCPUs (AMD EPYC), summing to 2.0 min."]}}